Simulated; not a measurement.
{"formula": "Sr3VN3", "space_group": "Cmcm", "property": "lattice thermal conductivity", "of": {"temperature_K": 300}, "method": {"name": "the phonons' Boltzmann equation with three-phonon, four-phonon and isotope scattering, and wave-like tunnelling between branches, on forces from r²SCAN", "program": "The DFT code, phono3py 4.13 and FourPhonon 1.3, with our own scripts for the force constants", "known_error": "In our test of r²SCAN near 300 K on 44 crystals that are bonded in three dimensions, it lay typically 13% above single crystals' measured values and 50% above polycrystals', and one in ten was off by a factor of 2."}, "notes": ["The crystal is taken as perfectly ordered, and any mixing of its elements on one kind of site, as in a solid solution, would usually lower the conductivity, and greatly if their masses differ widely.", "The conductivity is a mean over directions, for the perfect lattice as it is at 0 K, whether or not that survives to this temperature.", "The force constants were fitted to the forces in 100 randomly displaced supercells, with Born charges found by perturbation theory with r²SCAN.", "The strongest bonds set the cubic forces' share, which says little of a loosely held atom.", "The carriers' medians are weighted by the heat that each mode carries, and that of the free path needn't be the product of the other two. These medians follow whichever modes still carry the heat, so more scattering can raise them.", "Branches are counted from the lowest at each wavevector.", "The phonons' mesh has 630 wavevectors, and a listed mode's share of the heat is that of all its equivalent wavevectors together. The modes nearest Γ also stand for the longer waves that the mesh misses, so their shares, and those of the lowest frequencies, depend on the mesh.", "Tunnelling between branches is in the conductivity, and is left out of the shares of the heat and of the medians.", "An element's sites are numbered in the order in which the structure lists them.", "Wavevectors q are in the reciprocal axes of the conventional cell. After ≡ comes the shortest equivalent one."], "structure": {"cell": {"a": 8.889, "b": 10.87, "c": 5.413}, "sites": [["Sr", "4c", 0, 0.1093, 0.25], ["Sr", "8g", 0.208, 0.384, 0.25], ["V", "4c", 0, 0.7012, 0.25], ["N", "4c", 0, 0.8691, 0.25], ["N", "8g", 0.1833, 0.6292, 0.25]], "relaxed_in": "r²SCAN", "starting_structure": "a calculated one from the Open Quantum Materials Database"}, "values": {"conductivity_W_per_m_K": 4.1, "conductivity_by_axis_W_per_m_K": {"a": 3.8, "b": 4.1, "c": 4.5}, "isotopically_pure_conductivity_W_per_m_K": 4.1, "conductivity_in_100_nm_grains_W_per_m_K": 2.4, "conductivity_by_axis_within_one_100_nm_grain_W_per_m_K": {"a": 2.1, "b": 2.3, "c": 2.8}, "frequency_below_which_heat_is_carried_in_100_nm_grains_cm-1": {"50%": 74, "90%": 260}, "percent_of_heat_by_the_lowest_three_branches_in_100_nm_grains": 44, "lattice_thermal_diffusivity_mm2_per_s": 2.2, "isochoric_heat_capacity_MJ_per_m3_K": 1.87, "heat_carriers": {"median_free_path_nm": 63, "median_speed_km_per_s": 2.8, "median_lifetime_ps": 14, "percent_of_heat_capacity_that_carries_half_the_heat": 0.32}, "frequency_below_which_heat_is_carried_cm-1": {"50%": 44, "90%": 165}, "percent_of_heat_by_frequency_cm-1": {"0 to 50": 55, "50 to 100": 24, "100 to 150": 9, "150 to 200": 2, "200 to 250": 3, "250 to 300": 2, "over 300": 4}, "percent_of_heat_by_branch": {"1": 17, "2": 40, "3": 8, "4": 12, "5": 3, "6": 3, "7 to 42": 19}, "modes_that_carry_the_most_heat": [{"branch": 2, "at": "q = (1/7, 0, 0)", "equivalent_wavevectors": 2, "frequency_cm-1": 16, "speed_km_per_s": 2.9, "lifetime_ps": 420, "percent_of_heat": 7.0}, {"branch": 2, "at": "q = (0, 1/5, 0)", "equivalent_wavevectors": 2, "frequency_cm-1": 19, "speed_km_per_s": 3.1, "lifetime_ps": 290, "percent_of_heat": 6.5}, {"branch": 2, "at": "q = (0, 0, 1/9)", "equivalent_wavevectors": 2, "frequency_cm-1": 22, "speed_km_per_s": 3.1, "lifetime_ps": 220, "percent_of_heat": 5.7}, {"branch": 2, "at": "q = (1/7, 1/5, 0)", "equivalent_wavevectors": 4, "frequency_cm-1": 25, "speed_km_per_s": 3.0, "lifetime_ps": 140, "percent_of_heat": 5.1}, {"branch": 1, "at": "q = (0, 0, 1/9)", "equivalent_wavevectors": 2, "frequency_cm-1": 20, "speed_km_per_s": 2.8, "lifetime_ps": 190, "percent_of_heat": 4.2}, {"branch": 4, "at": "q = (1/7, 1/5, 1/9)", "equivalent_wavevectors": 8, "frequency_cm-1": 57, "speed_km_per_s": 5.1, "lifetime_ps": 14, "percent_of_heat": 2.8}, {"branch": 4, "at": "q = (0, 1/5, 1/9)", "equivalent_wavevectors": 4, "frequency_cm-1": 50, "speed_km_per_s": 5.3, "lifetime_ps": 18, "percent_of_heat": 2.2}, {"branch": 1, "at": "q = (1/7, 0, 1/9)", "equivalent_wavevectors": 4, "frequency_cm-1": 26, "speed_km_per_s": 3.0, "lifetime_ps": 50, "percent_of_heat": 1.9}], "heat_capacity_weighted_anharmonic_linewidth_percent_of_frequency": 2.8, "cubic_forces_at_classical_thermal_displacements_percent_of_harmonic": 16, "four_phonon_percent_of_heat_carrying_phonons_scattering": 13, "tunnelling_percent_of_conductivity": 6}, "ground_state": {"method": "r²SCAN", "program": "dft", "energy_above_hull_meV_per_atom": 65, "magnetic_order": "none"}, "notes_on_the_results": {"notes": ["The conductivity would be 17% higher without four-phonon scattering, and 1% lower in the relaxation-time approximation.", "Our own correction for the longest sound waves, which phono3py's mesh samples poorly, gives 17% of the conductivity.", "The grains' walls are taken to scatter every phonon. The conductivity in grains includes 0.25 W/(m K) of tunnelling, which was calculated again with the walls' scattering added to the modes' widths. The values by axis within one grain include tunnelling.", "Tunnelling isn't calculated again for the mean values without four-phonon scattering and with one isotope of each element, but is held at 0.25 W/(m K).", "By the fitted force constants, the lowest optical mode at Γ is 39 cm⁻¹, with 93% of its kinetic energy on Sr (56% on Sr2 and 37% on Sr1); and the lowest mode of the waves that double the cell, at the zone-boundary point q = (1, 0, 0) ≡ (0, 1, 0), is 47 cm⁻¹, with 67% of its kinetic energy on Sr (66% on Sr2), 17% on V and 16% on N (14% on N2). Under 40 cm⁻¹ the fit can be off by tens of cm⁻¹, and can hide a weak instability. A mode can be low because its atoms are heavy, so these shares needn't show which atom is held most loosely.", "A separate calculation of its harmonic spectrum, by frozen waves, found no imaginary mode at its own wavevectors.", "The remaining notes are on the crystal's structure and ground state.", "At its size, the gap in r²SCAN is typically 20 to 40% too narrow, by our tests, and can be under half the real one."]}, "run_times": {"this_property": ["Drawing of randomly displaced supercells: 2 s on 4 vCPUs (AMD EPYC).", "r²SCAN single point, 92 runs: from 8 s (56 atoms, 6 k-points) to 26 s (42 atoms, 3×3×3 k-mesh) on 16 vCPUs (AMD EPYC), summing to 22 min.", "r²SCAN single point, 12 runs (42 atoms): from 20 s (6 k-points) to 34 s (2×2×2 k-mesh) on 4 vCPUs (Intel Xeon), summing to 5.9 min.", "r²SCAN DFPT permittivity and Born charges with their ground state (14 atoms, 90 k-points, further k-points of its own for the field's response): 19 s on 16 vCPUs (AMD EPYC).", "phono3py and FourPhonon, phonon Boltzmann transport with three-phonon scattering and randomly sampled four-phonon processes, after a fit of force constants to given forces (14 atoms, 630 three-phonon q-points): 4.8 min on 16 vCPUs (AMD EPYC).", "Together these used 7.5 vCPU-hours."]}}